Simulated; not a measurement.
{"formula": "Sc4In3Al", "space_group": "P4/mmm", "property": "magnetic moments under pressure", "method": {"name": "r²SCAN, from cells of slightly less and more volume with the shape and atoms relaxed, at 0 K", "program": "dft", "known_error": "In our tests of r²SCAN on three strongly magnetic metals, the net moment's fall with pressure was within 12% of the measured one in two of them, but three times too small in YFe₂, and in 29 crystals whose d ln m/d ln V was 1 or more, another meta-GGA found no magnetic order in half, and typically differed by a factor of two in the rest."}, "notes": ["The remaining notes are on the crystal's structure and ground state.", "r²SCAN can give a metal moments that are too large, or that the real one lacks, and can choose the wrong order."], "caution": "The crystal's structure or ground state is in some doubt; see the notes after the results.", "values": {"log_moment_slope_with_log_volume": 0.76, "hydrostatic_bulk_modulus_GPa": 74.2}, "structure": {"cell": {"a": 3.157, "c": 17.278}, "sites": [["Sc", "2g", 0, 0, 0.128], ["Sc", "2g", 0, 0, 0.3845], ["In", "1c", 0.5, 0.5, 0], ["In", "2h", 0.5, 0.5, 0.2551], ["Al", "1d", 0.5, 0.5, 0.5]], "relaxed_in": "r²SCAN", "starting_structure": "a calculated one from the Alexandria database"}, "ground_state": {"method": "r²SCAN", "program": "dft", "energy_above_hull_meV_per_atom": 6, "magnetic_order": "antiferromagnetic", "kind_of_order_is_decided_in_this_method": false}, "notes_on_the_results": {"notes": ["With 2% less and more volume (steps of 0.02 in ln V), and the shape and atoms relaxed, in the same magnetic order, the pressure changes by +1.55 and −1.42 GPa, which is a bulk modulus of 74.2 GPa. Each 1% of volume changes a by 0.36% and c by 0.28%.", "The integral of the spin density's size, which is 0.26 μB per atom, changes by −1.50% when squeezed and by +1.54% when stretched, so d ln m/d ln V is 0.76.", "The remaining notes are on the crystal's structure and ground state.", "The magnetic order is undecided, since the lowest states are too close to rank with confidence."]}, "run_times": {"this_property": ["r²SCAN relaxation in a fixed cell, 7 runs (8 atoms, 484 k-points, spin-polarised): from 9 s to 40 s (both of those: 1 step) on 16 vCPUs, summing to 2.6 min."]}}